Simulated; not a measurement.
{"formula": "C7H18N2O6", "space_group": "P2_1", "property": "spin–orbit splittings at the band edges", "method": {"name": "r²SCAN with spin–orbit coupling", "program": "dft", "known_error": "In our tests on 11 semiconductors with no atom heavier than tellurium, r²SCAN's split-off energies were typically 5% under the measured ones (in Carrier and Wei, arXiv:cond-mat/0403409), while its gaps are usually too narrow, and its spin splittings have had only one test against measurement (Sakano et al., arXiv:1205.3005)."}, "notes": ["The bands, and so the gap, were made self-consistent with spin–orbit coupling, with no atom moved.", "Coordinates of k are in the reciprocal axes of the conventional cell.", "The remaining notes are on the crystal's structure and ground state.", "In a crystal of molecules, the gap in r²SCAN+rVV10 was typically 35 to 45% narrower than by G₀W₀ in our tests."], "values": {"r²SCAN_gap_without_the_coupling_eV": 4.08, "r²SCAN_gap_with_the_coupling_eV": 4.08, "valence_top_at": "near k = (0, 0.17, 0)", "conduction_bottom_at": "zone-boundary point k = (0.5, 0, −0.5)", "valence_spin_splitting_meV": 0, "conduction_spin_splitting_meV": 0, "conduction_spin_splitting_coefficient_α_eV_Å": "under 0.05"}, "structure": {"cell": {"a": 8.117, "b": 7.088, "c": 9.641, "beta": 103.27}, "sites": [["C", "2a", 0.1142, 0, 0.1558], ["C", "2a", 0.1323, 0.8254, 0.2482], ["C", "2a", 0.2042, 0.1974, 0.3676], ["C", "2a", 0.2208, 0.0245, 0.4613], ["C", "2a", 0.239, 0.3144, 0.1356], ["C", "2a", 0.3133, 0.5615, 0.6237], ["C", "2a", 0.3577, 0.4086, 0.7429], ["H", "2a", -0.0187, 0.9161, 0.3851], ["H", "2a", -0.0126, 0.0613, 0.1394], ["H", "2a", 0.0391, 0.7197, 0.2004], ["H", "2a", 0.0781, 0.2604, 0.347], ["H", "2a", 0.1275, 0.7496, 0.4564], ["H", "2a", 0.1186, 0.3876, 0.1239], ["H", "2a", 0.1409, 0.9678, 0.0524], ["H", "2a", 0.1873, 0.0588, 0.5614], ["H", "2a", 0.2096, 0.0471, 0.8021], ["H", "2a", 0.2278, 0.8412, 0.8629], ["H", "2a", 0.2592, 0.766, 0.2622], ["H", "2a", 0.2583, 0.2697, 0.0323], ["H", "2a", 0.2984, 0.3016, 0.4155], ["H", "2a", 0.3431, 0.4048, 0.1879], ["H", "2a", 0.3495, 0.9693, 0.4845], ["H", "2a", 0.3591, 0.0864, 0.2438], ["H", "2a", 0.422, 0.5923, 0.9488], ["H", "2a", 0.4144, 0.7547, 0.057], ["O", "2a", 0.1456, 0.9345, 0.814], ["O", "2a", 0.1595, 0.5674, 0.5567], ["O", "2a", 0.2485, 0.2889, 0.7512], ["O", "2a", 0.3439, 0.672, 0.9845], ["O", "2a", 0.4294, 0.6631, 0.6025], ["O", "2a", 0.5042, 0.4225, 0.8243], ["N", "2a", 0.1057, 0.8724, 0.391], ["N", "2a", 0.238, 0.1458, 0.2265]], "relaxed_in": "r²SCAN+rVV10", "starting_structure": "a measured one from the Crystallography Open Database"}, "ground_state": {"method": "r²SCAN+rVV10", "program": "dft", "energy_above_hull_meV_per_atom": 115, "magnetic_order": "none"}, "notes_on_the_results": {"notes": ["Without the coupling, neither edge is a threefold level that lies clear of the other bands, so no split-off energy is given.", "Spins at the valence edge: the band's two branches lie within 1 meV of each other. The edge lies 0.148 Å⁻¹ from Γ, where time reversal makes them meet, and 1.6 meV higher than the band there. That is more than the splitting, so the edge has been moved by something else, and no linear coefficient describes it.", "Spins at the conduction edge: the band's two branches lie within 1 meV of each other. Near the zone-boundary point k = (0.5, 0, −0.5) they have no splitting that is linear in k, or one with a coefficient under 0.05 eV Å."]}, "run_times": {"this_property": ["r²SCAN single point, 2 runs (66 atoms): 14 s (18 k-points) and 40 s (80 k-points) on 16 vCPUs (Intel Xeon).", "r²SCAN single point with band energies, 2 runs (66 atoms, 18 k-points): 27 s (bands at 26 k-points) and 60 s (bands at 68 k-points) on 16 vCPUs (Intel Xeon).", "r²SCAN+SOC single point with band energies (66 atoms, 18 k-points, with a search for the band edges over many further k-points): 4.5 min on 16 vCPUs (Intel Xeon).", "Together these used 1.8 vCPU-hours."]}}